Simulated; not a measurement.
{"formula": "Li5US5", "space_group": "C2/m", "property": "altermagnetism and spin splitting", "method": {"name": "r²SCAN", "program": "dft", "known_error": "Its classing of a given order agreed with a second analysis for all 137 antiferromagnets in our tests, so it is as sure as the calculated order and structure."}, "notes": ["These values belong to the calculated collinear order, which may well not be the real one, and another order would have others.", "The values leave out spin–orbit coupling.", "The remaining notes are on the crystal's structure and ground state.", "A partly filled 5f shell has several states in r²SCAN, and a calculation can end in one that is up to 0.1 eV per atom above the lowest, with another gap and another ranking of the magnetic orders.", "The moments on uranium are the spins alone, without the orbital moment, which opposes the spin and is usually as large or larger. The real moments on uranium, and their order, may be quite different, or they may vanish.", "r²SCAN puts the filled 5f levels of uranium too high and the empty ones too low, so the real gap may be much wider than r²SCAN's.", "With spin–orbit coupling a gap in r²SCAN is usually too narrow, so it needn't be nearer the real one than the gap without.", "r²SCAN can choose the wrong magnetic order, or give one to a crystal that really has none."], "structure": {"cell": {"a": 12.111, "b": 5.259, "c": 7.362, "beta": 109.87}, "sites": [["Li", "2a", 0, 0, 0], ["Li", "4i", 0.3054, 0, 0.177], ["Li", "4i", 0.3099, 0, 0.6334], ["U", "2c", 0, 0, 0.5], ["S", "2d", 0, 0.5, 0.5], ["S", "4i", 0.1503, 0, 0.3191], ["S", "4i", 0.1683, 0, 0.8279]], "relaxed_in": "r²SCAN", "starting_structure": "a calculated one from the Alexandria database"}, "values": {"is_altermagnet": false, "largest_spin_moment_within_a_sphere_μB": 1.17}, "ground_state": {"method": "r²SCAN", "program": "dft", "energy_above_hull_meV_per_atom": 29, "magnetic_order": "antiferromagnetic"}, "notes_on_the_results": {"notes": ["In the calculated order, spins are opposed in all of the U–U pairs at 5.26 Å and in half at 6.60 Å. The real crystal's pattern can be another.", "It isn't an altermagnet, since a translation takes one spin's atoms to the other's, which makes the two spins' bands the same at every k-point. None of the orders that were searched is one."]}}